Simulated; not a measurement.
{"case": "Si in place of Ge at the interface of NiGe(010) on Ge(001)", "method": "The results below are calculated by density functional theory, and not measured. Each follows the name of its functional. The learned potential PET-MAD relaxed 255 starting structures. From its lowest, r²SCAN in our DFT code (PAW, 500 eV, Gaussian smearing of 0.1 eV) relaxed 22 to 0.02 eV/Å on a shifted 3×3 k-mesh, and gave the listed sites' values on 5×5. The slab has a dipole correction. Its two ends are held, at the distance that PET-MAD's relaxation or else the clean cell gave, unless r²SCAN's stress across it was over 0.3 GPa and so reset that. HSE06, also in our DFT code, ran on the whole cell at r²SCAN's structures. Its value is its difference from r²SCAN on 2×2, added to r²SCAN's. Taking that on 2×2 with another shift instead moves the energies and shifts that are given by up to 0.01 eV. For 5 of HSE06's sites our DFT code warned that a state with a gap or unpaired electrons might lie lower, which wasn't pursued. Band edges are the bulk crystal's in the same functional, placed in the cell by the potential at its atoms. For the lower density, only each region's lowest site, and any undistorted rival of a distorted one, were relaxed again by r²SCAN in a wider cell, with spin where they had it and values on 3×3. The meshes leave a change of under about 0.03 eV between the densities unresolved. A site has spin only where a moment is given. Nothing has spin–orbit coupling.", "check_against_measurements": "This method failed its check against measurements: r²SCAN missed 14 segregation and partition energies at silicides and germanides by 0.46 eV (root mean square), against 0.28 eV for guessing zero, though nearly all of those rest on one study each and about half weren't at equilibrium. Its shifts at the lowest site missed 22 measured changes in the effective barrier, mostly at unknown densities of dopant, by 0.26 eV, against 0.29 eV for guessing no change, and had the right sign for only 11 of the 15 that were 0.1 eV or more. No measurement tested the segregation energy from the semiconductor's interior, which site is lowest, the barriers themselves, or any value in HSE06 or at the lower density.", "numerical_checks": "In 24 cases at contacts, r²SCAN single points in VASP came within 0.08 eV of our DFT code's for one segregation energy each and any shift, and a finer k-mesh moved those by up to 0.04 eV. A longer search found no lower site for that energy but for a form of Se in Si that only a dense sheet can take. A slab thinner by a fifth moved four dopants' energies at one contact by up to 0.07 eV from the semiconductor's interior and 0.13 eV from the metal's.", "limits": "This is one ordered interface at 0 K, with one dopant atom in each cell. It has no steps, dislocations, vacancies, clusters or second phases, which can dominate a real sample, and nothing tests whether so much of the dopant would dissolve.", "interface": "Calculated figures here are r²SCAN's, unless another method is named. NiGe (MnP type, space group Pnma, with a = 5.31, b = 3.45 and c = 5.80 Å before straining) is laid with its (010) face on Ge(001), and its [0 0 1] direction along the semiconductor's [1 0 0]. The semiconductor has r²SCAN's own lattice, and the contact is strained to fit it, by −2.2% along that direction and +6.9% across it. This orientation was picked because it fits a small cell, and needn't be the one in which a real film grows. The Ge ends in a plane of 4 Ge. The next plane has 2 Ge, and the one over it 4 Ni and 4 Ge. At the interface, 2 Ge lie off the contact's own sites, and are counted with it. The bonds from the semiconductor to the contact, up to 1.2 times the sum of the covalent radii, are 6 Ge–Ni of 2.45 to 2.54 Å and 4 Ge–Ge of 2.48 to 2.53 Å. The slab has 30 Å of the semiconductor under 16 Å of the contact. The contact's far face is held on the strained crystal's sites, and is bare. Hydrogen closes every bond of the semiconductor's far face. The learned potential PET-MAD searched over where each crystal ends and how the two lie, with single atoms of Ni and Ge added or removed, and r²SCAN relaxed 10 of its lowest structures. The lowest of those was taken. Short anneals with that potential then found no lower arrangement of the same atoms. The search may have missed a lower structure, and kept only abrupt ones, so any mixing or further reaction of the two crystals is left out. The structure wasn't compared with a measured one.", "definitions": "The segregation energy is that of the cell with Si on the lowest site found at the interface, less that with it on the lowest found in one side's interior, both in place of Ge. It is negative where the dopant prefers the interface, which reaches from about 3.9 Å under the boundary to 4.3 Å over it. The boundary is the height at which Ge, below, meets NiGe. The energies in sites count from that lowest site at the interface. Every cell is neutral and has one dopant, so in an interior too the dopants form a sheet. Its carriers can pass to the other side, 1 to 2 nm away, so that reference isn't a bulk crystal's at a set Fermi level. The shift is the doped cell's barrier for electrons less the clean cell's, from the electrostatic potential at the deep atoms of each side, so that it includes any band bending in the first 1 to 2 nm. The barrier for holes changes by as much the other way. A barrier lies between the Fermi level and a band edge of bulk Ge, and is negative where the Fermi level is in that band. Si was also tried in place of Ni or as an interstitial, with DFT only where the potential put that near the lowest. Sites that replace different atoms are compared at the chemical potentials that the crystals Ge and NiGe set.", "warnings": ["HSE06 had a coarse k-mesh here, on which other contacts' shifts were up to about 0.1 eV off.", "Some of these results are doubtful; see the notes after them."], "dopant_density_in_1e14_per_cm2": 1.55, "segregation_energy_eV": {"from the interior of Ge": {"r2SCAN": -0.39, "HSE06": -0.35}, "from the interior of NiGe": {"r2SCAN": -0.01, "HSE06": 0.01}}, "electron_barrier_shift_eV": {"r2SCAN": 0.0, "HSE06": 0.0}, "lowest_site_at_the_interface": {"relaxed_in": "r2SCAN", "place": "the third atomic layer of NiGe", "sort": "in place of Ge", "height_over_the_boundary_A": 3.4, "neighbours": "6 Ni at 2.27 to 2.50 Å and 1 Ge at 2.64 Å", "replaces_atom": 96}, "partition_energy_eV": {"inside NiGe less inside Ge": {"r2SCAN": -0.38, "HSE06": -0.36}}, "barriers_eV": {"r2SCAN": {"clean": {"for electrons": 0.35, "for holes": 0.01}, "doped": {"for electrons": 0.35, "for holes": 0.01}}, "HSE06": {"clean": {"for electrons": 0.64, "for holes": 0.11}, "doped": {"for electrons": 0.64, "for holes": 0.11}}}, "at_a_lower_density_in_r2SCAN": {"dopant_density_in_1e14_per_cm2": 0.78, "segregation_energy_eV": {"from the interior of Ge": -0.39, "from the interior of NiGe": -0.01}, "electron_barrier_shift_eV": 0.0, "neighbours_at_the_interface": "6 Ni at 2.27 to 2.50 Å and 1 Ge at 2.65 Å"}, "sites": [{"relaxed_in": "r2SCAN", "place": "the interior of Ge", "sort": "in place of Ge", "height_over_the_boundary_A": -16.0, "neighbours": "4 Ge at 2.42 Å", "replaces_atom": 40, "counts_as_the_interface": false, "energy_eV": {"r2SCAN": 0.39, "HSE06": 0.35}}, {"relaxed_in": "r2SCAN", "place": "the seventh atomic layer of Ge", "sort": "in place of Ge", "height_over_the_boundary_A": -8.9, "neighbours": "4 Ge at 2.42 Å", "replaces_atom": 45, "counts_as_the_interface": false, "energy_eV": {"r2SCAN": 0.39}}, {"relaxed_in": "r2SCAN", "place": "the third atomic layer of Ge", "sort": "in place of Ge", "height_over_the_boundary_A": -3.2, "neighbours": "4 Ge at 2.40 to 2.44 Å", "replaces_atom": 76, "counts_as_the_interface": true, "energy_eV": {"r2SCAN": 0.4, "HSE06": 0.36}, "electron_barrier_shift_eV": {"r2SCAN": 0.0, "HSE06": 0.0}}, {"relaxed_in": "r2SCAN", "place": "the first atomic layer of Ge", "sort": "in place of Ge", "height_over_the_boundary_A": -0.3, "neighbours": "2 Ni at 2.35 to 2.44 Å and 3 Ge at 2.42 to 2.49 Å", "replaces_atom": 84, "counts_as_the_interface": true, "energy_eV": {"r2SCAN": 0.31}, "electron_barrier_shift_eV": {"r2SCAN": 0.02}}, {"relaxed_in": "r2SCAN", "place": "the second atomic layer of NiGe", "sort": "in place of Ge", "height_over_the_boundary_A": 2.0, "neighbours": "4 Ni at 2.24 to 2.32 Å and 1 Ge at 2.35 Å", "replaces_atom": 88, "counts_as_the_interface": true, "energy_eV": {"r2SCAN": 0.03, "HSE06": -0.01}, "electron_barrier_shift_eV": {"r2SCAN": 0.0, "HSE06": 0.0}}, {"relaxed_in": "r2SCAN", "place": "the second atomic layer of NiGe", "sort": "in place of Ge", "height_over_the_boundary_A": 2.0, "neighbours": "4 Ni at 2.27 to 2.37 Å and 2 Ge at 2.47 to 2.62 Å", "replaces_atom": 87, "counts_as_the_interface": true, "energy_eV": {"r2SCAN": 0.12}, "electron_barrier_shift_eV": {"r2SCAN": 0.0}}, {"relaxed_in": "r2SCAN", "place": "the third atomic layer of NiGe", "sort": "in place of Ge", "height_over_the_boundary_A": 3.3, "neighbours": "6 Ni at 2.26 to 2.49 Å", "replaces_atom": 93, "counts_as_the_interface": true, "energy_eV": {"r2SCAN": 0.06}, "electron_barrier_shift_eV": {"r2SCAN": 0.0}}, {"relaxed_in": "r2SCAN", "place": "the third atomic layer of NiGe", "sort": "in place of Ge", "height_over_the_boundary_A": 3.4, "neighbours": "6 Ni at 2.27 to 2.50 Å and 1 Ge at 2.64 Å", "replaces_atom": 96, "counts_as_the_interface": true, "energy_eV": {"r2SCAN": 0.0, "HSE06": 0.0}, "electron_barrier_shift_eV": {"r2SCAN": 0.0, "HSE06": 0.0}}, {"relaxed_in": "r2SCAN", "place": "the interior of NiGe", "sort": "in place of Ge", "height_over_the_boundary_A": 8.4, "neighbours": "6 Ni at 2.29 to 2.41 Å", "replaces_atom": 134, "counts_as_the_interface": false, "energy_eV": {"r2SCAN": 0.01, "HSE06": -0.01}}, {"relaxed_in": "r2SCAN", "place": "the interior of NiGe", "sort": "in place of Ge", "height_over_the_boundary_A": 10.0, "neighbours": "6 Ni at 2.29 to 2.41 Å", "replaces_atom": 142, "counts_as_the_interface": false, "energy_eV": {"r2SCAN": 0.02}}], "change_in_an_electrons_potential_energy": {"about": "In r²SCAN, with the dopant on that lowest site: the median over the other atoms in slices of 4 Å, against the deep atoms of Ge.", "height_over_the_boundary_A": [-29, -26, -22, -17, -14, -10, -6, -2, 2, 6, 10, 14, 17], "eV": [0.0, 0.0, 0.0, 0.0, 0.0, 0.0, 0.0, 0.0, -0.01, -0.01, 0.0, 0.0, 0.0]}, "structures": {"about": "Cartesian positions in Å, both relaxed in r²SCAN. The doped one has the lowest site at the interface, and began from PET-MAD's relaxed structure. Atoms count from 1.", "cell": [[8.0261, 0.0, 0.0], [0.0, 8.0261, 0.0], [0.0, 0.0, 61.1142]], "boundary_z": 37.95, "held_atoms": [1, 2, 8, 9, 15, 16, 22, 23, 29, 30, 31, 32, 33, 34, 35, 36, 144, 145, 148, 149, 151, 152, 153, 154, 168, 169, 172, 173, 175, 176, 177, 178], "clean": ["Ge 3.985 5.715 7.808", "Ge 5.991 2.055 9.137", "Ge 5.990 4.057 10.553", "Ge 7.996 8.018 11.969", "Ge 7.996 1.998 13.388", "Ge 1.976 6.015 14.808", "Ge 1.975 8.021 16.228", "Ge 3.984 1.701 7.810", "Ge 5.990 6.068 9.138", "Ge 5.990 0.044 10.553", "Ge 7.996 4.005 11.969", "Ge 7.996 6.011 13.388", "Ge 1.976 2.002 14.808", "Ge 1.975 4.008 16.229", "Ge 7.997 5.714 7.810", "Ge 1.977 2.055 9.137", "Ge 1.977 4.057 10.553", "Ge 3.983 8.018 11.969", "Ge 3.983 1.998 13.388", "Ge 5.989 6.015 14.808", "Ge 5.988 8.021 16.229", "Ge 7.997 1.702 7.808", "Ge 1.979 6.068 9.137", "Ge 1.977 0.044 10.552", "Ge 3.983 4.005 11.969", "Ge 3.983 6.011 13.388", "Ge 5.989 2.002 14.808", "Ge 5.988 4.008 16.228", "H 3.984 4.208 7.546", "H 3.985 6.365 6.424", "H 3.985 2.345 6.423", "H 3.983 0.193 7.555", "H 7.997 6.357 6.423", "H 7.998 4.206 7.557", "H 7.997 2.353 6.425", "H 7.997 0.195 7.545", "Ge 3.982 4.007 17.649", "Ge 3.981 6.013 19.071", "Ge 5.987 1.998 20.492", "Ge 5.987 4.005 21.912", "Ge 7.994 8.017 23.334", "Ge 7.992 1.996 24.757", "Ge 1.972 6.005 26.178", "Ge 1.973 8.015 27.591", "Ge 3.988 4.002 29.017", "Ge 3.981 8.020 17.650", "Ge 3.981 2.000 19.071", "Ge 5.987 6.012 20.492", "Ge 5.986 8.018 21.915", "Ge 7.991 4.004 23.335", "Ge 7.992 6.010 24.756", "Ge 1.973 2.000 26.177", "Ge 1.970 4.002 27.607", "Ge 3.969 8.012 29.023", "Ge 7.994 4.007 17.650", "Ge 7.994 6.013 19.071", "Ge 1.974 1.999 20.492", "Ge 1.973 4.005 21.915", "Ge 3.978 8.017 23.335", "Ge 3.979 1.997 24.756", "Ge 5.986 6.013 26.178", "Ge 5.983 8.015 27.607", "Ge 7.982 3.999 29.023", "Ge 7.995 8.020 17.649", "Ge 7.994 2.000 19.071", "Ge 1.974 6.011 20.492", "Ge 1.974 8.018 21.912", "Ge 3.981 4.004 23.334", "Ge 3.979 6.009 24.757", "Ge 5.985 1.992 26.178", "Ge 5.986 4.002 27.591", "Ge 8.001 8.015 29.017", "Ge 3.977 6.003 30.444", "Ge 5.981 1.965 31.864", "Ge 5.987 4.000 33.226", "Ge 0.027 -0.008 34.689", "Ge 7.961 1.966 36.166", "Ge 1.948 5.581 37.628", "Ge 3.978 1.997 30.438", "Ge 5.988 6.033 31.862", "Ge 5.971 8.010 33.342", "Ge 7.919 3.984 34.728", "Ge 8.013 6.022 36.116", "Ge 2.004 2.338 37.580", "Ni 1.621 3.924 39.402", "Ni 3.011 1.467 39.757", "Ge 3.442 7.171 39.843", "Ge 3.871 3.699 39.835", "Ni 1.663 7.897 41.412", "Ni 1.603 3.942 43.043", "Ni 3.154 1.412 42.972", "Ni 3.164 5.394 41.358", "Ge 0.844 5.525 41.235", "Ge 3.316 7.098 43.036", "Ge 3.941 3.741 43.020", "Ge 1.482 2.252 41.350", "Ni 1.658 7.904 44.644", "Ni 3.160 5.394 44.689", "Ge 0.808 5.582 44.674", "Ge 1.494 2.205 44.670", "Ge 5.664 3.999 38.279", "Ge 7.990 1.990 30.444", "Ge 1.968 5.978 31.864", "Ge 1.974 8.013 33.226", "Ge 4.040 4.005 34.689", "Ge 3.948 5.979 36.166", "Ge 5.961 1.568 37.628", "Ge 7.991 6.010 30.438", "Ge 1.975 2.020 31.862", "Ge 1.958 3.997 33.342", "Ge 3.906 7.997 34.728", "Ge 4.000 2.009 36.116", "Ge 6.017 6.352 37.580", "Ni 5.634 7.937 39.402", "Ni 7.024 5.480 39.757", "Ge 7.455 3.158 39.843", "Ge 7.885 7.712 39.835", "Ni 5.676 3.884 41.412", "Ni 5.616 7.955 43.043", "Ni 7.167 5.425 42.972", "Ni 7.177 1.381 41.358", "Ge 4.857 1.512 41.235", "Ge 7.329 3.085 43.036", "Ge 7.954 7.754 43.020", "Ge 5.495 6.265 41.350", "Ni 5.671 3.891 44.644", "Ni 7.173 1.381 44.689", "Ge 4.821 1.569 44.674", "Ge 5.507 6.218 44.670", "Ge 1.651 8.012 38.279", "Ni 5.644 7.931 46.319", "Ni 7.140 5.427 46.346", "Ge 7.312 3.100 46.333", "Ge 7.992 7.752 46.331", "Ni 5.672 3.890 48.016", "Ni 5.629 7.937 49.647", "Ni 7.141 5.429 49.650", "Ni 7.174 1.380 47.969", "Ge 4.839 1.558 47.992", "Ge 7.332 3.082 49.636", "Ge 7.960 7.753 49.637", "Ge 5.490 6.231 47.989", "Ni 5.668 3.887 51.264", "Ni 5.629 7.942 52.956", "Ni 7.132 5.433 52.956", "Ni 7.174 1.377 51.282", "Ge 4.840 1.564 51.323", "Ge 7.310 3.095 52.956", "Ge 7.966 7.765 52.956", "Ge 5.484 6.222 51.320", "Ni 5.661 3.897 54.614", "Ni 7.165 1.387 54.614", "Ge 4.827 1.565 54.614", "Ge 5.484 6.234 54.614", "Ni 1.631 3.918 46.319", "Ni 3.127 1.414 46.346", "Ge 3.299 7.114 46.333", "Ge 3.979 3.739 46.331", "Ni 1.659 7.903 48.016", "Ni 1.616 3.924 49.647", "Ni 3.128 1.416 49.650", "Ni 3.161 5.393 47.969", "Ge 0.826 5.571 47.992", "Ge 3.319 7.095 49.636", "Ge 3.947 3.740 49.637", "Ge 1.477 2.218 47.989", "Ni 1.655 7.900 51.264", "Ni 1.616 3.929 52.956", "Ni 3.119 1.419 52.956", "Ni 3.161 5.390 51.282", "Ge 0.827 5.577 51.323", "Ge 3.296 7.108 52.956", "Ge 3.953 3.752 52.956", "Ge 1.471 2.209 51.320", "Ni 1.648 7.910 54.614", "Ni 3.151 5.400 54.614", "Ge 0.814 5.578 54.614", "Ge 1.470 2.221 54.614"], "doped": ["Ge 3.985 5.715 7.827", "Ge 5.991 2.055 9.157", "Ge 5.991 4.057 10.572", "Ge 7.998 8.018 11.988", "Ge 7.998 1.998 13.407", "Ge 1.979 6.015 14.828", "Ge 1.979 8.021 16.249", "Ge 3.984 1.701 7.829", "Ge 5.990 6.068 9.157", "Ge 5.991 0.044 10.572", "Ge 7.998 4.005 11.989", "Ge 7.998 6.011 13.408", "Ge 1.979 2.003 14.828", "Ge 1.979 4.008 16.249", "Ge 7.998 5.714 7.830", "Ge 1.977 2.055 9.157", "Ge 1.978 4.057 10.572", "Ge 3.985 8.018 11.989", "Ge 3.985 1.998 13.408", "Ge 5.992 6.016 14.828", "Ge 5.992 8.021 16.249", "Ge 7.997 1.702 7.827", "Ge 1.979 6.068 9.157", "Ge 1.978 0.044 10.572", "Ge 3.985 4.005 11.989", "Ge 3.985 6.011 13.408", "Ge 5.992 2.002 14.828", "Ge 5.992 4.008 16.249", "H 3.984 4.208 7.565", "H 3.985 6.365 6.444", "H 3.985 2.345 6.443", "H 3.983 0.193 7.575", "H 7.997 6.357 6.443", "H 7.998 4.206 7.577", "H 7.997 2.353 6.444", "H 7.998 0.195 7.564", "Ge 3.986 4.007 17.670", "Ge 3.986 6.013 19.091", "Ge 5.993 1.998 20.513", "Ge 5.994 4.004 21.933", "Ge 8.002 8.016 23.355", "Ge 8.000 1.995 24.777", "Ge 1.980 6.003 26.199", "Ge 1.982 8.013 27.611", "Ge 3.998 4.000 29.038", "Ge 3.986 8.020 17.670", "Ge 3.986 2.000 19.091", "Ge 5.993 6.012 20.513", "Ge 5.993 8.017 21.935", "Ge 7.999 4.002 23.356", "Ge 8.001 6.009 24.776", "Ge 1.981 1.998 26.198", "Ge 1.980 4.000 27.629", "Ge 3.978 8.010 29.043", "Ge 7.999 4.007 17.670", "Ge 7.999 6.013 19.091", "Ge 1.980 1.999 20.512", "Ge 1.980 4.004 21.935", "Ge 3.985 8.015 23.356", "Ge 3.987 1.996 24.776", "Ge 5.994 6.011 26.198", "Ge 5.993 8.013 27.627", "Ge 7.991 3.997 29.044", "Ge 7.999 8.020 17.670", "Ge 7.999 2.000 19.091", "Ge 1.980 6.011 20.513", "Ge 1.981 8.017 21.932", "Ge 3.988 4.003 23.355", "Ge 3.987 6.008 24.777", "Ge 5.993 1.990 26.198", "Ge 5.995 4.000 27.611", "Ge 8.010 8.012 29.038", "Ge 3.987 6.002 30.465", "Ge 5.992 1.961 31.887", "Ge 5.998 3.998 33.246", "Ge 0.044 -0.008 34.715", "Ge 7.977 1.972 36.184", "Ge 1.964 5.557 37.661", "Ge 3.989 1.994 30.460", "Ge 5.998 6.032 31.884", "Ge 5.985 8.008 33.368", "Ge 7.932 3.987 34.746", "Ge 8.032 6.020 36.142", "Ge 2.018 2.335 37.609", "Ni 1.644 3.892 39.471", "Ni 2.959 1.514 39.837", "Ge 3.443 7.215 39.872", "Ge 3.897 3.710 39.858", "Ni 1.635 7.965 41.418", "Ni 1.622 3.897 42.999", "Ni 3.114 1.456 42.900", "Ni 3.170 5.413 41.366", "Ge 0.852 5.537 41.240", "Ge 3.309 7.134 43.026", "Ge 3.955 3.750 43.010", "Si 1.446 2.263 41.352", "Ni 1.660 7.904 44.645", "Ni 3.160 5.403 44.663", "Ge 0.814 5.571 44.659", "Ge 1.497 2.200 44.661", "Ge 5.688 3.994 38.294", "Ge 8.000 1.987 30.465", "Ge 1.978 5.975 31.884", "Ge 1.987 8.010 33.246", "Ge 4.051 4.001 34.711", "Ge 3.957 5.974 36.189", "Ge 5.978 1.567 37.643", "Ge 8.001 6.008 30.460", "Ge 1.986 2.017 31.882", "Ge 1.971 3.994 33.362", "Ge 3.917 7.993 34.751", "Ge 4.012 2.005 36.139", "Ge 6.029 6.350 37.594", "Ni 5.652 7.943 39.418", "Ni 7.023 5.488 39.770", "Ge 7.479 3.171 39.875", "Ge 7.903 7.705 39.817", "Ni 5.691 3.896 41.423", "Ni 5.614 7.971 43.041", "Ni 7.174 5.424 42.966", "Ni 7.241 1.369 41.358", "Ge 4.895 1.521 41.222", "Ge 7.354 3.079 43.027", "Ge 7.953 7.749 43.035", "Ge 5.495 6.279 41.355", "Ni 5.680 3.897 44.629", "Ni 7.168 1.384 44.689", "Ge 4.806 1.581 44.649", "Ge 5.509 6.224 44.660", "Ge 1.678 8.006 38.274", "Ni 5.640 7.938 46.306", "Ni 7.143 5.431 46.337", "Ge 7.312 3.106 46.326", "Ge 7.989 7.750 46.326", "Ni 5.671 3.895 48.009", "Ni 5.630 7.939 49.642", "Ni 7.143 5.431 49.643", "Ni 7.176 1.382 47.957", "Ge 4.841 1.561 47.985", "Ge 7.331 3.083 49.630", "Ge 7.962 7.757 49.631", "Ge 5.492 6.237 47.980", "Ni 5.668 3.887 51.261", "Ni 5.629 7.942 52.956", "Ni 7.132 5.433 52.956", "Ni 7.175 1.378 51.279", "Ge 4.840 1.564 51.319", "Ge 7.310 3.095 52.956", "Ge 7.966 7.765 52.956", "Ge 5.486 6.224 51.316", "Ni 5.661 3.897 54.614", "Ni 7.165 1.387 54.614", "Ge 4.827 1.565 54.614", "Ge 5.484 6.234 54.614", "Ni 1.638 3.917 46.304", "Ni 3.128 1.420 46.339", "Ge 3.300 7.116 46.324", "Ge 3.985 3.745 46.317", "Ni 1.659 7.905 48.007", "Ni 1.617 3.926 49.643", "Ni 3.130 1.418 49.644", "Ni 3.164 5.395 47.960", "Ge 0.829 5.571 47.984", "Ge 3.319 7.096 49.631", "Ge 3.948 3.743 49.632", "Ge 1.479 2.222 47.983", "Ni 1.655 7.901 51.261", "Ni 1.616 3.929 52.956", "Ni 3.119 1.420 52.956", "Ni 3.161 5.392 51.280", "Ge 0.826 5.578 51.320", "Ge 3.297 7.108 52.956", "Ge 3.953 3.752 52.956", "Ge 1.473 2.210 51.317", "Ni 1.648 7.910 54.614", "Ni 3.152 5.400 54.614", "Ge 0.814 5.578 54.614", "Ge 1.471 2.221 54.614"]}, "notes_on_the_results": {"warnings": ["In r²SCAN the Fermi level of the clean and doped cells lies at or past a band edge of Ge. Carriers then limit the shift, which depends on the method's gap and the slab's thickness."]}, "run_times": ["r²SCAN relaxation in our DFT code, 24 runs (178 atoms): 524 to 877 s each on 16 vCPUs (AMD EPYC).", "search of the dopant's sites with the learned potential PET-MAD (178 atoms): 814 s on 16 vCPUs (AMD EPYC).", "r²SCAN single point in our DFT code, 14 runs (2 to 178 atoms): 5 to 392 s each on 16 vCPUs (AMD EPYC, Intel Xeon).", "r²SCAN single point in our DFT code, 14 runs (178 atoms): 231 to 599 s each on 32 vCPUs (AMD EPYC).", "HSE06 single point in our DFT code, 12 runs (178 atoms): 402 to 480 s each on 32 vCPUs (AMD EPYC).", "r²SCAN relaxation in our DFT code, 5 runs (356 atoms): 485 to 1,061 s each on 32 vCPUs (AMD EPYC).", "r²SCAN single point in our DFT code, 4 runs (356 atoms): 360 to 859 s each on 60 vCPUs (AMD EPYC, Intel Xeon).", "r²SCAN band edges of a bulk crystal in our DFT code, 2 runs (2 atoms): 6 to 7 s each on 16 vCPUs (AMD EPYC).", "HSE06 band edges of a bulk crystal in our DFT code (2 atoms): 9 s on 16 vCPUs (AMD EPYC)."]}